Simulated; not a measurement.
{"formula": "HfSi2O6", "space_group": "C2/c", "property": "lattice thermal conductivity", "of": {"temperature_K": 600}, "method": {"name": "the phonons' Boltzmann equation with three-phonon, four-phonon and isotope scattering, and wave-like tunnelling between branches, on forces from r²SCAN", "program": "The DFT code, phono3py 4.13 and FourPhonon 1.3, with our own scripts for the force constants", "known_error": "In our test of r²SCAN near 300 K on 44 crystals that are bonded in three dimensions, it lay typically 13% above single crystals' measured values and 50% above polycrystals', and one in ten was off by a factor of 2."}, "notes": ["The crystal is taken as perfectly ordered, and any mixing of its elements on one kind of site, as in a solid solution, would usually lower the conductivity, and greatly if their masses differ widely.", "The conductivity is a mean over directions, for the perfect lattice as it is at 0 K, whether or not that survives to this temperature.", "The force constants were fitted to the forces in 78 randomly displaced supercells, with Born charges found by perturbation theory with r²SCAN.", "The strongest bonds set the cubic forces' share, which says little of a loosely held atom.", "The carriers' medians are weighted by the heat that each mode carries, and that of the free path needn't be the product of the other two. These medians follow whichever modes still carry the heat, so more scattering can raise them.", "Branches are counted from the lowest at each wavevector.", "The phonons' mesh has 350 wavevectors, and a listed mode's share of the heat is that of all its equivalent wavevectors together. The modes nearest Γ also stand for the longer waves that the mesh misses, so their shares, and those of the lowest frequencies, depend on the mesh. The four-phonon rates are sampled at random, so the lifetime and share of a mode that is scattered mostly that way can be far off.", "Tunnelling between branches is in the conductivity, and is left out of the shares of the heat and of the medians.", "The grains' walls are taken to scatter every phonon. The values by axis within one grain have the bulk crystal's tunnelling.", "An element's sites are numbered in the order in which the structure lists them.", "Wavevectors q are in the reciprocal axes of the conventional cell.", "The values leave out spin–orbit coupling.", "The remaining notes are on the crystal's structure and ground state.", "The gap in r²SCAN is typically 20 to 30% too narrow, by our tests."], "values": {"conductivity_W_per_m_K": 5.1, "conductivity_by_axis_W_per_m_K": {"a": 4.4, "b": 4.5, "c": 6.7}, "principal_conductivities_W_per_m_K": [4.1, 4.5, 6.7], "isotopically_pure_conductivity_W_per_m_K": 5.1, "conductivity_in_100_nm_grains_W_per_m_K": 3.9, "conductivity_by_axis_within_one_100_nm_grain_W_per_m_K": {"a": 3.2, "b": 3.2, "c": 5.7}, "frequency_below_which_heat_is_carried_in_100_nm_grains_cm-1": {"50%": 89, "90%": 491}, "percent_of_heat_by_the_lowest_three_branches_in_100_nm_grains": 55, "lattice_thermal_diffusivity_mm2_per_s": 1.8, "isochoric_heat_capacity_MJ_per_m3_K": 2.82, "heat_carriers": {"median_free_path_nm": 17, "median_speed_km_per_s": 3.0, "median_lifetime_ps": 5.9, "percent_of_heat_capacity_that_carries_half_the_heat": 1.2}, "frequency_below_which_heat_is_carried_cm-1": {"50%": 69, "90%": 358}, "percent_of_heat_by_frequency_cm-1": {"0 to 100": 65, "100 to 200": 13, "200 to 300": 10, "300 to 400": 3, "400 to 500": 2, "500 to 600": 1, "600 to 700": 0, "700 to 800": 2, "over 800": 3}, "percent_of_heat_by_branch": {"1": 25, "2": 23, "3": 18, "4": 2, "5": 1, "6": 1, "7 to 54": 30}, "modes_that_carry_the_most_heat": [{"branch": 3, "at": "q = (1/5, 0, 0)", "equivalent_wavevectors": 2, "frequency_cm-1": 42, "speed_km_per_s": 5.6, "lifetime_ps": 26, "percent_of_heat": 3.0}, {"branch": 3, "at": "q = (0, 1/5, 0)", "equivalent_wavevectors": 2, "frequency_cm-1": 46, "speed_km_per_s": 6.1, "lifetime_ps": 20, "percent_of_heat": 2.8}, {"branch": 1, "at": "q = (1/5, 0, 0)", "equivalent_wavevectors": 2, "frequency_cm-1": 23, "speed_km_per_s": 3.3, "lifetime_ps": 63, "percent_of_heat": 2.4}, {"branch": 2, "at": "q = (1/5, 1/5, 0)", "equivalent_wavevectors": 4, "frequency_cm-1": 32, "speed_km_per_s": 3.1, "lifetime_ps": 37, "percent_of_heat": 2.4}, {"branch": 1, "at": "q = (1/5, 1/5, 0)", "equivalent_wavevectors": 4, "frequency_cm-1": 32, "speed_km_per_s": 3.0, "lifetime_ps": 37, "percent_of_heat": 2.2}, {"branch": 1, "at": "q = (0, 0, 1/7)", "equivalent_wavevectors": 2, "frequency_cm-1": 29, "speed_km_per_s": 3.1, "lifetime_ps": 46, "percent_of_heat": 2.1}, {"branch": 1, "at": "q = (0, 1/5, 0)", "equivalent_wavevectors": 2, "frequency_cm-1": 22, "speed_km_per_s": 2.7, "lifetime_ps": 73, "percent_of_heat": 2.1}, {"branch": 3, "at": "q = (1/5, 1/5, 0)", "equivalent_wavevectors": 4, "frequency_cm-1": 65, "speed_km_per_s": 5.6, "lifetime_ps": 8.6, "percent_of_heat": 1.8}], "heat_capacity_weighted_anharmonic_linewidth_percent_of_frequency": 2.5, "cubic_forces_at_classical_thermal_displacements_percent_of_harmonic": 17, "four_phonon_percent_of_heat_carrying_phonons_scattering": 20, "tunnelling_percent_of_conductivity": 10}, "structure": {"cell": {"a": 9.849, "b": 9.137, "c": 5.371, "beta": 109.33}, "sites": [["Hf", "4e", 0, 0.115, 0.25], ["Si", "8f", 0.2007, 0.4198, 0.2427], ["O", "8f", 0.1218, 0.0649, 0.6413], ["O", "8f", 0.1443, 0.2534, 0.212], ["O", "8f", 0.1441, 0.4996, 0.9589]], "relaxed_in": "r²SCAN", "starting_structure": "a calculated one from the Alexandria database"}, "ground_state": {"method": "r²SCAN", "program": "dft", "energy_above_hull_meV_per_atom": 50, "magnetic_order": "none"}, "notes_on_the_results": {"notes": ["The direction of the lowest principal value lies 1° from the normal to b and c.", "The conductivity would be 26% higher without four-phonon scattering, and 1% lower in the relaxation-time approximation.", "Our own correction for the longest sound waves, which phono3py's mesh samples poorly, gives 12% of the conductivity.", "Tunnelling isn't calculated again for the mean values without four-phonon scattering, with one isotope of each element and in grains, but is held at 0.49 W/(m K).", "By the fitted force constants, the lowest optical mode at Γ is 95 cm⁻¹, with 47% of its kinetic energy on Hf, 29% on O (14% on O2 and 14% on O3) and 23% on Si; and the lowest mode of the waves that double the cell, at q = (1/2, 1/2, 1/2), is 45 cm⁻¹, with 63% of its kinetic energy on Hf and 28% on O (15% on O2).", "A separate calculation of its harmonic spectrum, by frozen waves, found no imaginary mode at its own wavevectors."]}, "run_times": {"this_property": ["Drawing of randomly displaced supercells: 3 s on 4 vCPUs (AMD EPYC).", "r²SCAN single point, 74 runs: from 8 s (54 atoms, 2×2×2 k-mesh) to 23 s (90 atoms, 2×2×2 k-mesh) on 16 vCPUs, summing to 17 min.", "r²SCAN single point, 8 runs: from 14 s (54 atoms, 6 k-points) to 35 s (90 atoms, 2 k-points) on 4 vCPUs (AMD EPYC), summing to 3.7 min.", "r²SCAN DFPT permittivity and Born charges with their ground state (18 atoms, 45 k-points, further k-points of its own for the field's response): 3 s on one H100 GPU.", "phono3py and FourPhonon, phonon Boltzmann transport with three-phonon scattering and randomly sampled four-phonon processes, after a fit of force constants to given forces (18 atoms, 350 three-phonon q-points): 6.6 min on 16 vCPUs (AMD EPYC).", "Together these used 6.5 vCPU-hours and 3 s of an H100."]}}